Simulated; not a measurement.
{"material": "amorphous Ti₄₂Ta₃₀Ge₂₈ oxide", "family": "optical oxide films and glasses", "design": {"base": "Ti", "second": "Ta", "second_percent": 30, "third": "Ge", "third_percent": 28, "fourth": null, "fourth_percent": 0}, "nominal_atomic_percent": {"Ge": 8.89, "O": 68.25, "Ta": 9.52, "Ti": 13.33}, "method": "One cell of this glass, which learned potentials quenched from the melt and DFT then relaxed. One cell's values scatter about the glass's. Springs kept the hot anions from pairing. So fast a quench leaves more disorder than a real glass has, and the composition may really crystallise or unmix. VASP then calculated the cells in r²SCAN+rVV10 at one k-point, without spin. A cell counts as relaxed if no force is over 0.15 eV/Å. A learned potential proposes how the ions follow a strain or a field, and directions in which it slides are pinned. That can leave one cell's modulus a fifth too high. The moduli are Voigt's averages, an upper bound. Neighbours are counted within 1.32 times the cation's usual distance to its three nearest anions, and their means are over the cations. The mean bond length averages each kind of bond's median. The formation energy is from the elements' crystals and molecules, whose runs had their own cutoff and k-meshes, with no correction. The electrons' responses are plain r²SCAN's. The spectrum is of independent electrons on a finer mesh, with the empty bands raised by HSE06's shift. Tauc's line is fitted where α is 30,000 to 200,000 per cm, and no gap is given where it ends well below the cells' lowest transitions. The index is at 633 nm, from ε∞ in a finite field, with that spectrum's dispersion.", "check_against_measurements": {"summary": "Against measurements on dense films and bulk glasses of oxides and oxynitrides, this method's mean error, and its root-mean-square error in a change, were: density 1% low and 5% (45 cases); Young's modulus 18% low and 21% (29 cases); index 1% high and 3% (34 cases); dielectric constant κ 3% low and 37% (76 cases); Tauc gap 13% low and 23% (31 cases, and 1 with no value). Over amorphous materials of all sorts, they were 1% high and 2% for 50 bond lengths, and 1% high and 13% for 53 coordination numbers. No formation energy or thermal conductivity was compared.", "properties": {"density": {"bar": "met", "least_change_taken_as_resolved": "12%"}, "Young's modulus": {"bar": "missed, with an error in a change of 21% (23% among films), against a bar of 11% and 64% for predicting no change", "least_change_taken_as_resolved": "26%"}, "refractive index": {"bar": "missed, with an error in a change of 4.1% among films, against a bar of 3.5% and 19% for predicting no change", "least_change_taken_as_resolved": "7%"}, "dielectric constant κ": {"bar": "missed, with an error in a change of 37% (45% among films), against a bar of 15% and 90% for predicting no change", "least_change_taken_as_resolved": "57%"}, "Tauc gap": {"bar": "missed, with an error in a change of 23%, against a bar of 9% and 39% for predicting no change", "least_change_taken_as_resolved": "26%"}, "mean bond length": {"bar": "missed, with an error in a change of 2.7% among films, against a bar of 2% and 22% for predicting no change", "least_change_taken_as_resolved": "4%"}, "mean coordination number": {"bar": "missed, with an error in a change of 13% (15% among films), against a bar of 10% and 69% for predicting no change", "least_change_taken_as_resolved": "17%"}}}, "atoms_in_the_cell": {"Ge": 9, "O": 66, "Ta": 8, "Ti": 14}, "density_g_per_cm3": 4.977, "youngs_modulus_gpa": 77.38, "mean_coordination": 5.29, "mean_bond_length_angstrom": 1.898, "formation_energy_ev_per_atom": -2.758, "bulk_modulus_gpa": 58.993, "shear_modulus_gpa": 30.194, "failures": [], "structure_from_the_learned_potential": {"cubic_cell_side_angstrom": 10.894, "positions_angstrom": {"Ge": [[0.275, 0.736, 5.145], [10.809, 8.028, 0.763], [4.404, 1.528, 4.602], [10.687, 1.243, 9.743], [8.107, 4.074, 5.97], [2.72, 9.783, 4.607], [8.779, 1.202, 7.111], [9.176, 2.044, 1.571], [6.189, 2.783, 10.053]], "O": [[10.727, 7.55, 4.698], [5.277, 2.875, 0.696], [9.881, 2.258, 0.014], [10.15, 5.287, 3.696], [4.786, 1.823, 6.303], [1.609, 8.84, 0.534], [8.057, 3.652, 4.314], [6.525, 4.072, 6.717], [5.529, 0.112, 1.697], [2.789, 6.781, 3.188], [6.478, 6.756, 0.689], [9.01, 2.902, 6.945], [9.037, 10.538, 10.724], [1.564, 4.304, 3.46], [4.633, 5.016, 8.467], [4.187, 4.576, 5.43], [0.847, 0.121, 10.577], [2.404, 4.868, 9.629], [2.62, 7.117, 8.228], [1.192, 9.218, 8.543], [2.254, 9.52, 2.911], [3.788, 8.743, 9.884], [4.199, 10.713, 4.441], [10.476, 9.608, 1.767], [8.209, 0.676, 2.146], [0.619, 5.612, 7.552], [7.335, 4.003, 9.729], [2.512, 3.563, 7.077], [7.427, 8.931, 2.768], [0.152, 7.131, 10.09], [3.273, 10.727, 0.474], [6.916, 9.379, 0.202], [9.205, 5.076, 1.043], [0.378, 0.557, 3.382], [9.496, 0.586, 8.601], [10.247, 2.921, 2.614], [5.074, 6.999, 6.51], [1.554, 10.559, 5.682], [5.21, 6.982, 3.853], [2.02, 5.842, 5.342], [3.41, 6.525, 0.365], [7.184, 0.711, 7.689], [8.882, 5.604, 6.254], [3.252, 0.261, 8.371], [5.72, 7.292, 9.053], [0.658, 2.45, 5.132], [4.625, 8.456, 1.666], [5.181, 2.433, 8.654], [1.753, 1.576, 1.728], [5.698, 2.102, 3.588], [0.722, 6.968, 1.93], [5.339, 9.744, 6.979], [8.447, 6.432, 9.414], [9.016, 7.967, 0.662], [7.781, 3.127, 1.793], [7.149, 1.415, 10.656], [5.556, 10.75, 9.563], [2.987, 2.413, 4.189], [7.602, 8.094, 6.016], [10.403, 4.278, 9.407], [10.06, 7.954, 7.335], [9.591, 0.336, 5.816], [3.087, 8.31, 5.385], [0.912, 2.14, 8.777], [7.557, 8.971, 8.674], [7.631, 6.125, 3.101]], "Ta": [[0.86, 6.248, 3.761], [3.881, 6.521, 9.414], [6.413, 7.403, 2.477], [1.214, 4.073, 8.54], [0.643, 7.355, 8.331], [2.417, 10.048, 9.68], [6.31, 1.765, 1.848], [5.062, 0.493, 7.844]], "Ti": [[8.711, 4.679, 2.83], [3.934, 6.706, 5.116], [6.254, 8.175, 7.254], [2.442, 3.99, 5.282], [2.851, 7.691, 1.647], [9.242, 7.31, 5.876], [8.548, 9.688, 1.417], [8.91, 4.839, 10.199], [4.832, 3.84, 7.153], [7.628, 10.61, 9.595], [7.319, 7.597, 10.129], [4.896, 9.84, 0.418], [1.3, 10.672, 1.738], [1.095, 2.515, 3.142]]}}, "structure_relaxed_by_dft": {"cubic_cell_side_angstrom": 10.849, "positions_angstrom": {"Ge": [[0.318, 0.794, 5.129], [10.785, 7.977, 0.736], [4.376, 1.51, 4.564], [10.529, 1.12, 9.755], [8.055, 4.085, 5.949], [2.724, 9.717, 4.597], [8.704, 1.206, 7.028], [9.142, 2.068, 1.587], [6.138, 2.8, 9.997]], "O": [[10.687, 7.588, 4.642], [5.218, 2.883, 0.685], [9.866, 2.271, 0.043], [10.111, 5.269, 3.778], [4.723, 1.808, 6.272], [1.62, 8.771, 0.515], [8.009, 3.629, 4.297], [6.464, 4.044, 6.676], [5.519, 0.129, 1.703], [2.802, 6.734, 3.194], [6.486, 6.756, 0.696], [8.965, 2.911, 6.926], [9.076, 10.58, 10.667], [1.574, 4.312, 3.413], [4.632, 4.954, 8.495], [4.119, 4.539, 5.409], [0.853, 0.08, 10.554], [2.366, 4.773, 9.633], [2.629, 7.016, 8.17], [1.194, 9.122, 8.499], [2.261, 9.466, 2.891], [3.778, 8.674, 9.838], [4.212, 10.643, 4.404], [10.458, 9.577, 1.768], [8.169, 0.696, 2.143], [0.593, 5.493, 7.521], [7.272, 4.038, 9.703], [2.522, 3.514, 7.086], [7.431, 8.925, 2.75], [0.178, 7.04, 10.04], [3.268, 10.666, 0.485], [6.954, 9.4, 0.195], [9.212, 5.106, 1.077], [0.445, 0.599, 3.366], [9.36, 0.544, 8.531], [10.202, 2.94, 2.643], [5.059, 6.926, 6.501], [1.592, 10.563, 5.666], [5.216, 6.939, 3.87], [1.967, 5.798, 5.354], [3.429, 6.461, 0.39], [7.107, 0.708, 7.609], [8.799, 5.628, 6.243], [3.204, 0.259, 8.332], [5.72, 7.264, 9.012], [0.668, 2.523, 5.132], [4.63, 8.431, 1.678], [5.129, 2.403, 8.612], [1.738, 1.606, 1.637], [5.673, 2.135, 3.584], [0.734, 6.925, 1.919], [5.269, 9.675, 6.938], [8.44, 6.419, 9.355], [8.997, 7.972, 0.614], [7.743, 3.158, 1.769], [7.118, 1.435, 10.585], [5.531, 10.69, 9.519], [2.948, 2.381, 4.143], [7.565, 8.112, 5.969], [10.33, 4.243, 9.394], [10.033, 7.905, 7.282], [9.565, 0.369, 5.739], [3.048, 8.239, 5.389], [0.791, 2.042, 8.747], [7.539, 8.955, 8.634], [7.641, 6.14, 3.114]], "Ta": [[0.86, 6.245, 3.755], [3.89, 6.478, 9.393], [6.405, 7.397, 2.483], [1.187, 3.961, 8.545], [0.649, 7.247, 8.274], [2.393, 9.969, 9.636], [6.28, 1.803, 1.84], [5.007, 0.483, 7.792]], "Ti": [[8.706, 4.675, 2.844], [3.923, 6.627, 5.104], [6.221, 8.133, 7.218], [2.342, 3.941, 5.284], [2.872, 7.653, 1.657], [9.199, 7.317, 5.816], [8.55, 9.694, 1.416], [8.868, 4.84, 10.188], [4.767, 3.815, 7.12], [7.604, 10.608, 9.516], [7.331, 7.59, 10.084], [4.91, 9.831, 0.416], [1.324, 10.64, 1.716], [1.13, 2.538, 3.065]]}}, "run_times": ["melt and quench on the learned potential PET-MAD-S 1.6 (with VASP's single points, to correct its pressure), 6 runs (97 to 104 atoms): 9,710 to 25,073 s each on 4 vCPUs (AMD EPYC).", "r²SCAN+rVV10 relaxation in VASP, 6 runs (97 to 104 atoms): 878 to 6,551 s each on 16 vCPUs (AMD EPYC, Intel Xeon).", "r²SCAN response to a field in VASP, 4 runs (101 to 104 atoms): 2,247 to 3,206 s each on 16 vCPUs (AMD EPYC).", "r²SCAN+rVV10 force constants in VASP, 4 runs (101 to 104 atoms): 1,187 to 2,050 s each on 16 vCPUs (AMD EPYC).", "r²SCAN+rVV10 elastic constants in VASP, 5 runs (97 to 104 atoms): 1,962 to 2,449 s each on 16 vCPUs (AMD EPYC, Intel Xeon).", "HSE06 levels in VASP, 4 runs (101 to 104 atoms): 313 to 422 s each on 16 vCPUs (AMD EPYC, Intel Xeon).", "r²SCAN optical spectrum in VASP, 4 runs (101 to 104 atoms): 720 to 1,372 s each on 16 vCPUs (AMD EPYC, Intel Xeon).", "r²SCAN+rVV10 elastic constants in VASP, with no result: 1,918 s on 16 vCPUs (Intel Xeon)."]}